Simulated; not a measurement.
{"formula": "Zn5Se4S", "space_group": "R3m", "property": "Seebeck coefficient against doping and temperature", "of": {"carriers": "holes"}, "method": {"name": "Boltzmann equation at a constant relaxation time, on HSE06's bands with spin–orbit coupling, as our own script fitted them to its levels and r²SCAN's", "program": "The DFT code and BoltzTraP2 26.3.1", "known_error": "In our only tests with gaps over 1 eV in r²SCAN, on three oxides and TiCoSb, whose gaps reach 2.2 eV, it fell short of all 14 measured coefficients, typically by a third. Our checks add no k-points between the lines that a note describes, so a value can occasionally be off by several times what they show, above all where many bands cross near an edge, as in a supercell."}, "notes": ["Each mass is that of one parabolic band with as many holes and the same conductivity or Seebeck coefficient.", "The values without an axis are for grains of all orientations side by side.", "While one sign of carrier conducts, the coefficient depends on how the relaxation time changes with energy, and not on its length. The second set of values has scattering in proportion to the density of states, which in doped crystals missed measurements by more, nearly always falling short, and sometimes had the wrong sign.", "Doping only moves the Fermi level in the static crystal's bands, which is crude at 10²¹ per cm³. Phonon drag and polarons are left out, and whether the crystal can be so doped or so heated isn't calculated.", "The remaining notes are on the crystal's structure and ground state.", "The gap in r²SCAN is typically 20 to 30% too narrow, by our tests."], "values": {"net_doping_per_cm3": [1e+18, 1e+19, 1e+20, 1e+21], "seebeck_coefficient_microvolt_per_K": {"300 K": [432, 242, 99, 40], "600 K": [552, 357, 185, 81], "900 K": [633, 436, 252, 120]}, "seebeck_coefficient_with_scattering_by_density_of_states_microvolt_per_K": {"300 K": [361, 174, 45, 16], "600 K": [470, 275, 107, 32], "900 K": [539, 342, 161, 53]}, "seebeck_coefficient_by_axis_microvolt_per_K": {"a": {"300 K": [430, 240, 94, 38], "600 K": [548, 353, 181, 77], "900 K": [628, 431, 247, 114]}, "c": {"300 K": [465, 285, 162, 58], "600 K": [610, 414, 226, 113], "900 K": [685, 487, 295, 155]}}, "conductivity_over_relaxation_time_1e18_per_ohm_m_s": {"300 K": [0.045, 0.42, 3.1, 22], "600 K": [0.032, 0.32, 2.8, 22], "900 K": [0.028, 0.27, 2.6, 22]}, "conductivity_over_relaxation_time_by_axis_1e18_per_ohm_m_s": {"a": {"300 K": [0.064, 0.6, 4.3, 30], "600 K": [0.045, 0.44, 3.9, 29], "900 K": [0.038, 0.37, 3.5, 29]}, "c": {"300 K": [0.0061, 0.058, 0.67, 7.0], "600 K": [0.0068, 0.068, 0.74, 7.8], "900 K": [0.0075, 0.075, 0.77, 8.6]}}, "fermi_level_below_the_valence_band_top_eV": {"300 K": [-0.07, 0.0, 0.09, 0.33], "600 K": [-0.2, -0.08, 0.06, 0.32], "900 K": [-0.37, -0.19, 0.01, 0.3]}, "conductivity_mass_in_electron_masses": {"300 K": [0.63, 0.67, 0.91, 1.3], "600 K": [0.87, 0.88, 1.0, 1.3], "900 K": [1.0, 1.0, 1.1, 1.3]}, "seebeck_mass_in_electron_masses": {"300 K": [0.62, 0.64, 0.77, 1.3], "600 K": [0.79, 0.8, 0.9, 1.4], "900 K": [0.98, 0.99, 1.1, 1.5]}, "highest_power_factor_over_relaxation_time_1e10_W_per_m_K2_s": {"300 K": 3.9, "600 K": 14, "900 K": 31}, "doping_at_that_power_factor_per_cm3": {"300 K": 7e+20, "600 K": 1e+21, "900 K": 1e+21}, "seebeck_coefficient_at_that_power_factor_microvolt_per_K": {"300 K": 50, "600 K": 81, "900 K": 120}, "with_a_coefficient_of_at_least_100_microvolt_per_K": {"highest_power_factor_over_relaxation_time_1e10_W_per_m_K2_s": {"300 K": 3.1, "600 K": 13}, "doping_at_that_power_factor_per_cm3": {"300 K": 5e+19, "600 K": 6e+20}, "seebeck_coefficient_at_that_power_factor_microvolt_per_K": {"300 K": 134, "600 K": 101}}, "gap_of_these_bands_eV": 2.32}, "structure": {"cell": {"a": 3.967, "c": 48.6}, "sites": [["Zn", "3a", 0, 0, 0], ["Zn", "3a", 0, 0, 0.1978], ["Zn", "3a", 0, 0, 0.3956], ["Zn", "3a", 0, 0, 0.5988], ["Zn", "3a", 0, 0, 0.7968], ["Se", "3a", 0, 0, 0.1474], ["Se", "3a", 0, 0, 0.5484], ["Se", "3a", 0, 0, 0.7464], ["Se", "3a", 0, 0, 0.9495], ["S", "3a", 0, 0, 0.3476]], "relaxed_in": "r²SCAN", "starting_structure": "a calculated one from the Materials Project"}, "ground_state": {"method": "r²SCAN", "program": "dft", "energy_above_hull_meV_per_atom": 8, "magnetic_order": "none"}, "notes_on_the_results": {"notes": ["The bands are r²SCAN's, corrected by a fit to HSE06's own levels at 35 k-points. Near the edges the fit misses a point that is left out of it by about 3 meV, on average.", "The bands have a gap of 2.32 eV, against a gap of 1.78 eV in r²SCAN with spin–orbit coupling.", "The sums count the calculated bands' states within 1.2 eV of the band edges, with BoltzTraP2's limit on the Fermi function's argument (fd._FD_XMAX) set to 60. For the second set, our script finds the mean squared velocity at each energy in bins of 0.005 meV, on up to eight randomly shifted k-meshes.", "BoltzTraP2 interpolated the bands from 260 k-points that symmetry leaves distinct, and misses further points near the edges by about 1 meV. The crystal's lattice planes lie up to 16.2 Å apart, so each k-point near a band edge was put on a line of 16 across the zone, at right angles to those planes. As a check, the sums were repeated with lines of half as many, and with a Fourier series that is smoother from one line to the next, each time with other random shifts. That changes the given tables of Seebeck coefficients and conductivities by 3% or less, with a coefficient's size taken as at least 86 μV/K and at most 500.", "The highest power factor is sought among the dopings of 10¹⁷ to 10²¹ per cm³ that give the coefficient the carriers' own sign, and leave the Fermi level within 0.5 eV of the gap. At 600 and 900 K it is still rising at one of those limits. At 300 and 600 K its coefficient is under 100 μV/K in size, so the carriers' own conduction of heat would leave a poor thermoelectric."]}, "run_times": {"this_property": ["r²SCAN+SOC single point with band energies, 5 runs (10 atoms, 49 k-points): from 20 s (bands at 28 k-points) to 1.7 min (bands at 94 k-points) on 16 vCPUs, summing to 4.2 min.", "r²SCAN+SOC single point with band energies, 2 runs (10 atoms, 49 k-points): 26 s (bands at 3 k-points) and 27 s (bands at 5 k-points) on 4 vCPUs (AMD EPYC).", "Gaussian-process model of a hybrid's correction to the bands, 3 runs: 2 s each on 4 vCPUs (AMD EPYC), summing to 6 s.", "HSE06+SOC single point with band energies, 2 runs (10 atoms, 25 k-points, light settings): 3.3 min (bands at 12 k-points) and 5.2 min (bands at 18 k-points) on 16 vCPUs (AMD EPYC).", "BoltzTraP2, band interpolation and Boltzmann transport, 3 runs (10 atoms, 22 bands): from 28 s to 32 s (both of those: 260 irreducible k-points) on 4 vCPUs (AMD EPYC), summing to 92 s.", "Together these used 3.6 vCPU-hours."]}}